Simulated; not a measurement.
{"formula": "SrCaCdAsP", "space_group": "Cmc2_1", "property": "band gap", "method": {"name": "HSE06, without phonons or spin–orbit coupling, but for the values that name the coupling", "program": "dft", "known_error": "In our tests on 150 semiconductors to which it gave 1 to 4 eV, HSE06 missed the measured gap by 0.3 eV on average, and was up to about 1 eV too narrow in ionic ones."}, "notes": ["In our tests on 16 gaps under 4 eV, HSE06 with the coupling was 0.2 eV narrower than measured on average, and it can be 1 eV narrower in an ionic crystal.", "Coordinates of k are in the reciprocal axes of the conventional cell."], "structure": {"cell": {"a": 4.319, "b": 17.056, "c": 6.889}, "sites": [["Sr", "4a", 0, 0.1953, 0], ["Ca", "4a", 0, 0.0265, 0.3056], ["Cd", "4a", 0, 0.4032, 0.1415], ["As", "4a", 0, 0.1739, 0.5233], ["P", "4a", 0, 0.4427, 0.5174]], "relaxed_in": "r²SCAN+rVV10", "starting_structure": "a calculated one from the Open Quantum Materials Database"}, "values": {"band_gap_eV": 1.58, "gap_type": "indirect, but nearly direct", "valence_top_at": "Γ", "conduction_bottom_at": "zone-boundary point k = (0, 1, 0)", "least_direct_gap_eV": 1.6, "least_direct_gap_at": "Γ", "band_gap_with_spin_orbit_eV": 1.53}, "ground_state": {"method": "r²SCAN+rVV10", "program": "dft", "energy_above_hull_meV_per_atom": 1, "band_gap_eV": 1.25, "magnetic_order": "none"}, "notes_on_the_results": {"notes": ["The gap with spin–orbit coupling is HSE06's, less the 0.05 eV that the coupling takes from the gap in r²SCAN on this structure."]}, "run_times": {"this_property": ["HSE06 single point with band energies (10 atoms, 80 k-points, bands at 1 k-point): 25 s on 16 vCPUs (AMD EPYC).", "r²SCAN single point, 2 runs (10 atoms): 10 s (48 k-points) and 14 s (162 k-points) on 4 vCPUs (AMD EPYC).", "r²SCAN single point with band energies, 2 runs (10 atoms, 48 k-points): 10 s (bands at 9 k-points) and 21 s (bands at 62 k-points) on 4 vCPUs (AMD EPYC).", "r²SCAN+SOC single point with band energies (10 atoms, 48 k-points, with a search for the band edges over many further k-points): 47 s on 16 vCPUs (AMD EPYC).", "Together these used 23 vCPU-minutes.", "Of these, the runs added for a study of the band edges with spin–orbit coupling (methods run: r²SCAN, r²SCAN+SOC) used 16 vCPU-minutes.", "A calculation may also rest on runs that weren't added for it."]}}